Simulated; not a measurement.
{"formula": "Sc2RhPtAl4", "space_group": "Amm2", "property": "orbital make-up of the electronic states", "method": {"name": "r²SCAN, with Löwdin's projections of the states", "program": "our DFT code", "known_error": "In our tests on 61 crystals, our DFT code and VASP agreed within 0.05 eV on a centre and 1 point on a share nine times in ten, but another choice of orbitals often changes a share by 10 to 60% of itself, and typically moves a centre by 0.1 eV, or by 0.3 for an early metal's d and 0.7 for a metal's p."}, "notes": ["Our DFT code projects the states on free atoms' orbitals, made orthogonal by Löwdin's method, and our own script averages over energy, so counts and shares are approximate.", "A shell's centre is the mean energy of the middle 80% of its filled states, over all its element's atoms, and its marks are the means around their 10% and 90% points. Its count includes its share of the bonds, so a formally empty shell has one too.", "Energies are from the Fermi level, and states are counted down to −12 eV, or −17 for Sc 3d and Al 3p. A shell may have gaps between its marks, so its centre is a mean and needn't be a level. Weight in a distant band can pull a mark far out, and the centre too.", "Densities of states are of both spins, and are converged to about 5%, except beside narrow peaks and in dips. Those at the Fermi level are averaged over about 0.1 eV, so beside a steep edge they take in its tail.", "The rest of the states lies in shells that aren't named, such as most elements' outer s, or in no orbital, as between the atoms. Most metals' empty p shells aren't projected on, so their neighbours' counts and shares take in part of that weight.", "The d shell of Sc is wide enough to take in part of the neighbours' states, so its weight in the filled states and at the Fermi level can be too high.", "These states are calculated without spin–orbit coupling, which would split Pt 5d."], "values": {"filled_shells": {"Sc 3d": {"electrons_per_atom": 1.8, "centre_eV": -2.04, "lower_mark_eV": -5.5, "upper_mark_eV": -0.2}, "Rh 4d": {"electrons_per_atom": 8.5, "centre_eV": -2.9, "lower_mark_eV": -4.5, "upper_mark_eV": -1.4}, "Pt 5d": {"electrons_per_atom": 9.0, "centre_eV": -4.31, "lower_mark_eV": -5.7, "upper_mark_eV": -2.5}, "Al 3p": {"electrons_per_atom": 2.3, "centre_eV": -3.16, "lower_mark_eV": -6.8, "upper_mark_eV": -0.5}}, "states_at_the_fermi_level_per_eV_per_atom": 0.54, "mean_states_per_eV_per_atom_in_ranges_from_the_fermi_level": {"−1.5 to 0 eV": 0.56, "−0.3 to 0 eV": 0.55, "0 to 0.3 eV": 0.46, "0 to 1.5 eV": 0.46}, "shares_at_the_fermi_level_percent": {"Sc 3d": 42, "Al 3p": 34, "Rh 4d": 8, "Pt 5d": 4, "the rest": 12}, "states_at_the_fermi_level_per_eV_per_atom_of_its_element": {"Sc 3d": 0.9, "Rh 4d": 0.34, "Pt 5d": 0.17, "Al 3p": 0.37}}, "structure": {"cell": {"a": 6.887, "b": 4.143, "c": 9.637}, "sites": [["Sc", "2a", 0, 0, 0], ["Sc", "2b", 0.5, 0, 0.141], ["Rh", "2a", 0, 0, 0.2775], ["Pt", "2b", 0.5, 0, 0.8585], ["Al", "4c", 0.1962, 0, 0.7119], ["Al", "4c", 0.2992, 0, 0.4251]], "relaxed_in": "r²SCAN", "starting_structure": "a calculated one from the Open Quantum Materials Database"}, "ground_state": {"method": "r²SCAN", "program": "our DFT code", "energy_above_hull_meV_per_atom": 38, "magnetic_order": "none"}, "notes_on_the_results": {"notes": ["Within 1.5 eV of the Fermi level the density of states, per eV and atom and averaged over about 0.1 eV, is highest (1.10) at +1.45 eV. Within 1.5 eV of the Fermi level it is lowest (0.24) at +0.70 eV."]}, "run_times": {"this_property": ["Our DFT code, r²SCAN single point with density of states (8 atoms, 405 k-points, 2,890-point k-mesh for the density of states): 33 s on 16 vCPUs (AMD EPYC)."]}}